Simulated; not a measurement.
{"formula": "C6H12N10O3", "space_group": "P-1", "property": "orbital make-up of the electronic states", "method": {"name": "r²SCAN+rVV10, with Löwdin's projections of the states", "program": "our DFT code", "known_error": "In our tests on 61 crystals, our DFT code and VASP agreed within 0.05 eV on a centre and 1 point on a share nine times in ten, but another choice of orbitals often changes a share by 10 to 60% of itself, and typically moves a centre by 0.1 eV, or by 0.3 for an early metal's d and 0.7 for a metal's p."}, "notes": ["Our DFT code projects the states on free atoms' orbitals, made orthogonal by Löwdin's method, and our own script averages over energy, so counts and shares are approximate.", "A shell's centre is the mean energy of the middle 80% of its filled states, over all its element's atoms, and its marks are the means around their 10% and 90% points. Its count includes its share of the bonds, so a formally empty shell has one too.", "Energies are from the valence-band top, and states are counted down to −12 eV. A shell may have gaps between its marks, so its centre is a mean and needn't be a level. Weight in a distant band can pull a mark far out, and the centre too.", "The shares of the highest filled and the lowest empty state are means over any states that are degenerate with them. Those within 0.3 eV can differ, since a flatter band nearby can outweigh that state.", "The rest of the states lies in shells that aren't named, such as most elements' outer s, or in no orbital, as between the atoms.", "The remaining notes are on the crystal's structure and ground state.", "In a crystal of molecules, the gap in r²SCAN+rVV10 was typically 35 to 45% narrower than by G₀W₀ in our tests."], "caution": "Some of these results are doubtful; see the notes after them.", "structure": {"cell": {"a": 5.471, "b": 8.903, "c": 12.302, "alpha": 93.16, "beta": 77.69, "gamma": 75.37}, "sites": [["C", "2i", 0.0853, 0.281, 0.4278], ["C", "2i", 0.1028, 0.1193, 0.5642], ["C", "2i", 0.2025, 0.6459, 0.0813], ["C", "2i", 0.0812, 0.7509, 0.9077], ["C", "2i", 0.2758, 0.6816, 0.4306], ["C", "2i", 0.2524, 0.8641, 0.9006], ["H", "2i", -0.1081, 0.8121, 0.8947], ["H", "2i", 0.1186, 0.4183, 0.3004], ["H", "2i", 0.1377, 0.9785, 0.6886], ["H", "2i", 0.2341, 0.8431, 0.3107], ["H", "2i", 0.3022, 0.9241, 0.1286], ["H", "2i", 0.1725, 0.6525, 0.8426], ["H", "2i", 0.4026, 0.6501, 0.0621], ["H", "2i", 0.3851, 0.2572, 0.2918], ["H", "2i", 0.4446, -0.0022, 0.2042], ["H", "2i", 0.4146, 0.9472, 0.581], ["H", "2i", 0.3773, 0.4812, 0.5871], ["H", "2i", 0.402, 0.3678, 0.6992], ["O", "2i", 0.3031, 0.9465, 0.2073], ["O", "2i", 0.2986, 0.9178, 0.9863], ["O", "2i", 0.3334, 0.8917, 0.8013], ["N", "2i", 0.0771, 0.6004, 0.1719], ["N", "2i", 0.037, 0.6926, 0.0159], ["N", "2i", 0.1472, 0.8033, 0.3841], ["N", "2i", 0.1952, 0.3233, 0.9334], ["N", "2i", 0.1627, 0.6374, 0.5255], ["N", "2i", 0.1689, 0.3779, 0.8403], ["N", "2i", 0.2057, 0.3241, 0.3339], ["N", "2i", 0.2237, 0.1592, 0.4692], ["N", "2i", 0.2204, 1.0014, 0.6115], ["N", "2i", 0.4823, 0.3915, 0.6215]], "relaxed_in": "r²SCAN+rVV10", "starting_structure": "a measured one from the Crystallography Open Database"}, "values": {"filled_shells": {"C 2p": {"electrons_per_atom": 2.2, "centre_eV": -6.17, "lower_mark_eV": -10.3, "upper_mark_eV": -2.7}, "H 1s": {"electrons_per_atom": 0.5, "centre_eV": -7.1, "lower_mark_eV": -10.4, "upper_mark_eV": -4.1}, "O 2p": {"electrons_per_atom": 4.8, "centre_eV": -2.7, "lower_mark_eV": -6.9, "upper_mark_eV": -0.3}, "N 2p": {"electrons_per_atom": 3.7, "centre_eV": -4.85, "lower_mark_eV": -10.6, "upper_mark_eV": -0.8}}, "shares_within_0.3_eV_of_the_valence_band_top_percent": {"O 2p": 64, "N 2p": 28, "C 2p": 5, "H 1s": 1, "the rest": 2}, "shares_within_0.3_eV_of_the_conduction_band_bottom_percent": {"N 2p": 82, "C 2p": 10, "H 1s": 3, "O 2p": 1, "the rest": 5}, "shares_of_the_highest_filled_state_percent": {"O 2p": 82, "C 2p": 9, "N 2p": 5, "H 1s": 1, "the rest": 3}, "shares_of_the_lowest_empty_state_percent": {"N 2p": 72, "C 2p": 19, "H 1s": 2, "O 2p": 1, "the rest": 6}}, "ground_state": {"method": "r²SCAN+rVV10", "program": "our DFT code", "energy_above_hull_meV_per_atom": 129, "magnetic_order": "none"}, "notes_on_the_results": {"notes": ["What a shell has below the lowest energy that is counted, as in the 2s bands of N, O and F, is left out, so its count can be short. That limit may run through a band here, so the marks and centres of C 2p, H 1s and N 2p may depend on it.", "The remaining notes are on the crystal's structure and ground state.", "The crystal's relaxation moved far from the starting structure.", "Its cell's b ends 7% shorter than in the measured structure from which it began. The calculation leaves out thermal and zero-point expansion."]}, "run_times": {"this_property": ["Our DFT code, r²SCAN+rVV10 single point with density of states (62 atoms, 45 k-points, 385-point k-mesh for the density of states): 1.7 min on 16 vCPUs (AMD EPYC)."]}}